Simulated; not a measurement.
{"formula": "Mg4Pd3Ag", "space_group": "R-3m", "property": "orbital make-up of the electronic states", "method": {"name": "r²SCAN, with Löwdin's projections of the states", "program": "our DFT code", "known_error": "In our tests on 61 crystals, our DFT code and VASP agreed within 0.05 eV on a centre and 1 point on a share nine times in ten, but another choice of orbitals often changes a share by 10 to 60% of itself, and typically moves a centre by 0.1 eV, or by 0.3 for an early metal's d and 0.7 for a metal's p."}, "notes": ["Our DFT code projects the states on free atoms' orbitals, made orthogonal by Löwdin's method, and our own script averages over energy, so counts and shares are approximate.", "A shell's centre is the mean energy of the middle 80% of its filled states, over all its element's atoms, and its marks are the means around their 10% and 90% points. Its count includes its share of the bonds, so a formally empty shell has one too.", "Energies are from the Fermi level, and states are counted down to −12 eV. A shell may have gaps between its marks, so its centre is a mean and needn't be a level. Weight in a distant band can pull a mark far out, and the centre too.", "Densities of states are of both spins, and are converged to about 5%, except beside narrow peaks and in dips. Those at the Fermi level are averaged over about 0.1 eV, so beside a steep edge they take in its tail."], "caution": "Some of these results are doubtful; see the notes after them.", "values": {"filled_shells": {"Pd 4d": {"electrons_per_atom": 9.7, "centre_eV": -3.12, "lower_mark_eV": -4.3, "upper_mark_eV": -2.1}, "Ag 4d": {"electrons_per_atom": 9.9, "centre_eV": -5.56, "lower_mark_eV": -5.9, "upper_mark_eV": -4.4}}, "states_at_the_fermi_level_per_eV_per_atom": 0.33, "mean_states_per_eV_per_atom_in_ranges_from_the_fermi_level": {"−1.5 to 0 eV": 0.29, "−0.3 to 0 eV": 0.35, "0 to 0.3 eV": 0.33, "0 to 1.5 eV": 0.29}, "shares_at_the_fermi_level_percent": {"Pd 4d": 18, "Ag 4d": 1, "the rest": 80}, "states_at_the_fermi_level_per_eV_per_atom_of_its_element": {"Pd 4d": 0.16, "Ag 4d": 0.039}}, "structure": {"cell": {"a": 4.511, "c": 22.14}, "sites": [["Mg", "6c", 0, 0, 0.1222], ["Mg", "6c", 0, 0, 0.3724], ["Pd", "3a", 0, 0, 0], ["Pd", "6c", 0, 0, 0.2491], ["Ag", "3b", 0, 0, 0.5]], "relaxed_in": "r²SCAN", "starting_structure": "a calculated one from the Alexandria database"}, "ground_state": {"method": "r²SCAN", "program": "our DFT code", "energy_above_hull_meV_per_atom": 7, "magnetic_order": "none"}, "notes_on_the_results": {"notes": ["Within 1.5 eV of the Fermi level the density of states, per eV and atom and averaged over about 0.1 eV, is highest (0.39) at −0.60 eV. Within 1.5 eV of the Fermi level it is lowest (0.19) at −0.95 eV.", "The rest of the states lies in shells that aren't named, such as most elements' outer s, or in no orbital, as between the atoms. At the Fermi level it is so large that the named shells are a poor description. Most metals' empty p shells aren't projected on, so their neighbours' counts and shares take in part of that weight."]}, "run_times": {"this_property": ["Our DFT code, r²SCAN single point with density of states (8 atoms, 9×9×9 k-mesh, 17×17×17 k-mesh for the density of states): 25 s on 16 vCPUs (AMD EPYC)."]}}